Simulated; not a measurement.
{"formula": "Gd2Si2O7", "space_group": "P2_1/c", "property": "refractive index and optical absorption", "method": {"name": "r²SCAN by independent particles, moved to HSE06's gap, without excitons, local fields, phonons or spin–orbit coupling", "program": "dft", "known_error": "We have no test on magnets, and in our tests on 54 other crystals with direct gaps over 1.2 eV, it missed the refractive index measured below the gap by 3% on average."}, "notes": ["In a magnet one shift for all transitions is crude, and those within an ion's own shell, which colour many such crystals, are missing. r²SCAN misplaces the f levels of Gd, so the transitions from or to them are unreliable.", "The onsets share the error of HSE06's gap. In our tests on 19 crystals other than halides to which it gave over 6 eV, HSE06 missed the measured gap, mostly an edge of absorption, by 0.65 eV on average, and was usually too narrow.", "Coordinates of k are in the reciprocal axes of the conventional cell.", "The remaining notes are on the crystal's structure and ground state.", "The measured crystal that matches it was made under high pressure, and may be only metastable at normal pressure.", "A real form can lie above another if it is made at high pressure or temperature. DFT can also misrank two forms, as r²SCAN puts rutile above anatase, and hcp Co above bcc.", "The gap in r²SCAN is typically 20 to 30% too narrow, by our tests.", "r²SCAN can choose the wrong magnetic order, or give one to a crystal that really has none."], "caution": "The crystal's structure or ground state is in some doubt; see the notes after the results.", "structure": {"cell": {"a": 6.56, "b": 6.658, "c": 12.55, "beta": 107.78}, "sites": [["Gd", "4e", 0.0284, 0.1084, 0.3625], ["Gd", "4e", 0.3481, 0.1781, 0.1545], ["Si", "4e", 0.2099, 0.5767, 0.3893], ["Si", "4e", 0.3966, 0.6739, 0.085], ["O", "4e", 0.0034, 0.7219, 0.3327], ["O", "4e", 0.1619, 0.1079, 0.96], ["O", "4e", 0.2241, 0.0114, 0.5487], ["O", "4e", 0.2898, 0.6686, 0.6503], ["O", "4e", 0.2975, 0.5093, 0.2873], ["O", "4e", 0.3743, 0.0901, 0.341], ["O", "4e", 0.4075, 0.7168, 0.4683]], "relaxed_in": "r²SCAN", "starting_structure": "a measured one from the Crystallography Open Database"}, "values": {"refractive_index_at_long_wavelengths": 1.8, "electronic_permittivity": 3.22, "refractive_index_at_589_nm": 1.81, "refractive_index_at_589_nm_by_polarisation": {"along b": 1.8, "at 34° from a": 1.81, "at 52° from c": 1.82}, "birefringence_at_long_wavelengths": 0.021, "birefringence_at_589_nm": 0.021, "abbe_number": 69, "onset_of_direct_absorption_at_1_per_μm_eV": 6.55, "onset_above_band_gap_eV": 0.12, "onset_of_direct_absorption_at_10_per_μm_eV": 7.52, "direct_absorption_at_589_nm_per_μm": 0, "efficiency_of_an_ideal_solar_cell_0.5_μm_thick_by_direct_absorption_percent": 0.0}, "ground_state": {"method": "r²SCAN", "program": "dft", "energy_above_hull_meV_per_atom": 12, "magnetic_order": "ferrimagnetic", "kind_of_order_is_decided_in_this_method": false}, "notes_on_the_results": {"notes": ["Every transition is moved up by 1.92 eV, which makes the least direct gap 6.44 eV, as in HSE06. That is also its band gap.", "The transition across r²SCAN's least direct gap, at the zone-boundary point k = (0.5, 0, 0), is weak: its Kane energy 2|p|²/m is 0.02 eV, as a mean over polarisations. That is summed over the 10 transitions within about 0.03 eV of the lowest. The first transition at that point whose mean Kane energy is 1 eV or more lies 2.28 eV higher.", "The polarisations' onsets lie close together: their spread, from where one reaches 1 per μm to where all do, is 0.04 eV.", "Up to 13 eV, the mean ε₂, smoothed, has a peak of 5.1 at 11.1 eV.", "The remaining notes are on the crystal's structure and ground state.", "The crystal lies 12 meV per atom above another structure of this formula, a measured one (COD 8103805) in space group P-1.", "The magnetic order is undecided, since the lowest states are too close to rank with confidence. Its opposed Gd moments are equal, as in an antiferromagnet, and it counts as ferrimagnetic only because no symmetry relates their sites."]}, "run_times": {"this_property": ["HSE06 single point with band energies (44 atoms, 12 k-points, bands at 1 k-point, spin-polarised): 4.6 min on 16 vCPUs (AMD EPYC).", "r²SCAN single point with independent-particle optics, 2 runs (44 atoms, 72 k-points, spin-polarised): 2.1 min (1 k-point for the optics, 173 empty bands) and 19 min (214 empty bands) on 16 vCPUs (AMD EPYC).", "Together these used 6.8 vCPU-hours."]}}